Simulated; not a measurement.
{"formula": "PtHg2", "space_group": "P4/mmm", "property": "sound speeds, the Debye temperature, and rough estimates of the thermal conductivity", "method": {"name": "Christoffel's equation for sound, starting from the crystal as relaxed in vdW-DF2", "program": "VASP 6.6.1", "run_in": "vdW-DF2", "by_quantity": ["Debye temperature, longitudinal speed of sound, transverse speed of sound: vdW-DF2, from the elastic constants"], "in_general": "The elastic constants, from strained cells in the ground state's own method, give the speeds and the Debye temperature. Cahill's model gives the conductivity of a glass, and Slack's formula a rough one for the crystal, with no scattering calculated and the anharmonicity guessed from Poisson's ratio. In our test on 51 measured crystals, with r²SCAN's elastic constants, Slack's was typically off by a factor of 2.6, either way. The ground state's own program gives the stresses. Our own scripts fit the elastic constants to them, and apply the published formulas."}, "structure": {"cell": {"a": 5.046, "c": 3.11}, "sites": [["Pt", "1a", 0, 0, 0], ["Hg", "2e", 0, 0.5, 0.5]], "relaxed_in": "vdW-DF2", "starting_structure": "a measured one from the Crystallography Open Database"}, "values": {"longitudinal_sound_speed_of_a_polycrystal_in_km/s": 2.31, "shear_sound_speed_of_a_polycrystal_in_km/s": 0.92, "Debye_mean_of_the_sound_speeds_in_km/s": 0.98, "highest_sound_speed_in_any_direction_in_km/s": 3.02, "lowest_sound_speed_in_any_direction_in_km/s": 0.61, "acoustic_impedance_of_a_polycrystal_in_MRayl": 28.9, "Debye_temperature_from_the_elastic_constants_in_K": 98, "least_lattice_thermal_conductivity_at_300_K_by_Cahill's_model_in_W/(m_K)": 0.26, "lattice_thermal_conductivity_at_300_K_by_Slack's_formula_in_W/(m_K)": null}, "notes_on_the_results": {"notes": ["Sound, from the elastic constants by VASP's vdW-DF2: in a polycrystal 2.31 km/s lengthwise and 0.92 in shear, from a bulk modulus of 52.9 GPa, a shear modulus of 10.5 GPa and a density of 12.51 g/cm³. Its acoustic impedance is 28.9 MRayl.", "The three waves' speeds in km/s are 2.43, 0.77 and 0.61 along a; 3.02, 0.61 and 0.61 along c. Over all directions they range from 0.61 to 3.02.", "Debye temperature: 98 K, from a mean speed of 0.98 km/s, which is over the single crystal's directions and weights the slowest waves most.", "Cahill's model gives 0.26 W/(m K) at 300 K for the conductivity that its lattice would have as a glass, which is roughly the least that it could have.", "In vdW-DF2 it is a metal, whose electrons carry and scatter heat, so Slack's estimate is left out."]}, "run_times": {"this_calculation": ["The learned potential PET-OMat, finite-difference Hessian to precondition DFT's relaxation, 4 runs (3 atoms): 1 s each on 4 vCPUs (Intel Xeon), summing to 4 s.", "VASP, vdW-DF2 relaxation in a fixed cell for the elastic constants, 4 runs (3 atoms, 5,400 k-points, 1 step): 3.7 to 17 min each on 16 vCPUs, summing to 40 min.", "Together these used 11 vCPU-hours."]}}